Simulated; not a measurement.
{"formula": "Rb2Na2IrO4", "space_group": "P2_1/c", "property": "orbital make-up of the electronic states", "method": {"name": "r²SCAN, with Löwdin's projections of the states", "program": "our DFT code", "known_error": "In our tests on 61 crystals, our DFT code and VASP agreed within 0.05 eV on a centre and 1 point on a share nine times in ten, but another choice of orbitals often changes a share by 10 to 60% of itself, and typically moves a centre by 0.1 eV, or by 0.3 for an early metal's d and 0.7 for a metal's p."}, "notes": ["Our DFT code projects the states on free atoms' orbitals, made orthogonal by Löwdin's method, and our own script averages over energy, so counts and shares are approximate.", "A shell's centre is the mean energy of the middle 80% of its filled states, over all its element's atoms, and its marks are the means around their 10% and 90% points. Its count includes its share of the bonds, so a formally empty shell has one too.", "What a shell has below the lowest energy that is counted, as in the 2s bands of N, O and F, is left out, so its count can be short.", "Energies are from the valence-band top, and states are counted down to −12 eV, or −17 for Rb 4p. A shell may have gaps between its marks, so its centre is a mean and needn't be a level. Weight in a distant band can pull a mark far out, and the centre too.", "The shares of the highest filled and the lowest empty state are means over any states that are degenerate with them. Those within 0.3 eV can differ, since a flatter band nearby can outweigh that state.", "The rest of the states lies in shells that aren't named, such as most elements' outer s, or in no orbital, as between the atoms. Most metals' empty p shells aren't projected on, so their neighbours' counts and shares take in part of that weight.", "These states are calculated without spin–orbit coupling, which would split Ir 5d and Rb 4p.", "The remaining notes are on the crystal's structure and ground state.", "With spin–orbit coupling a gap in r²SCAN is usually too narrow, so it needn't be nearer the real one than the gap without.", "The magnetic orders were compared without spin–orbit coupling, which is strong on Ir, and can change which is lowest.", "r²SCAN can choose the wrong magnetic order, or give one to a crystal that really has none."], "caution": "The crystal's structure or ground state is in some doubt; see the notes after the results.", "structure": {"cell": {"a": 6.276, "b": 10.962, "c": 9.789, "beta": 115.68}, "sites": [["Rb", "4e", 0.1472, 0.1325, 0.2723], ["Rb", "4e", 0.1763, 0.6328, 0.0057], ["Na", "4e", 0.0642, 0.1095, 0.9113], ["Na", "4e", 0.4417, 0.6115, 0.4096], ["Ir", "4e", 0.4913, 0.1332, 0.7375], ["O", "4e", 0.2317, 0.0479, 0.746], ["O", "4e", 0.2465, 0.7214, 0.7631], ["O", "4e", 0.2832, 0.2284, 0.5689], ["O", "4e", 0.2915, 0.5445, 0.5869]], "relaxed_in": "r²SCAN", "starting_structure": "a calculated one from the Materials Project"}, "values": {"filled_shells": {"Rb 4p": {"electrons_per_atom": 5.9, "centre_eV": -11.19, "lower_mark_eV": -11.6, "upper_mark_eV": -10.8}, "Ir 5d": {"electrons_per_atom": 6.6, "centre_eV": -3.71, "lower_mark_eV": -6.0, "upper_mark_eV": -0.4}, "O 2p": {"electrons_per_atom": 5.1, "centre_eV": -2.89, "lower_mark_eV": -5.5, "upper_mark_eV": -1.0}}, "shares_within_0.3_eV_of_the_valence_band_top_percent": {"O 2p": 52, "Ir 5d": 43, "the rest": 6}, "shares_within_0.3_eV_of_the_conduction_band_bottom_percent": {"Ir 5d": 53, "O 2p": 44, "the rest": 4}, "shares_of_the_highest_filled_state_percent": {"O 2p": 53, "Ir 5d": 42, "the rest": 5}, "shares_of_the_lowest_empty_state_percent": {"Ir 5d": 54, "O 2p": 42, "the rest": 4}}, "ground_state": {"method": "r²SCAN", "program": "our DFT code", "energy_above_hull_meV_per_atom": 0, "magnetic_order": "antiferromagnetic"}, "notes_on_the_results": {"notes": ["The highest energy at which Rb 4p holds most of the states is −10.68 eV, and the next band begins 4.55 eV above that.", "The remaining notes are on the crystal's structure and ground state.", "The ground state's band edges weren't searched for again with spin–orbit coupling, so its gap with that may be too wide.", "Without a U, the gap in r²SCAN of a compound with moments on an open d shell can be several times too narrow."]}, "run_times": {"this_property": ["Our DFT code, r²SCAN single point with density of states (72 atoms, 3×3×3 k-mesh, 150-point k-mesh for the density of states, spin-polarised): 6.2 min on 16 vCPUs (AMD EPYC)."]}}